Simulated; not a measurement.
{"formula": "Tl2AgNpBr8", "space_group": "P2/m", "property": "orbital make-up of the electronic states", "method": {"name": "r²SCAN+U (U = 1 eV on Np), with Löwdin's projections of the states", "program": "dft", "known_error": "We haven't tested it with a U on an f shell, and without a U another choice of orbitals often changes a share by 10 to 60% of itself, and typically moves a centre by 0.1 eV, or by 0.3 for an early metal's d and 0.7 for a metal's p."}, "notes": ["The DFT code projects the states on free atoms' orbitals, made orthogonal by Löwdin's method, and our own script averages over energy, so counts and shares are approximate.", "A shell's centre is the mean energy of the middle 80% of its filled states, over all its element's atoms, and its marks are the means around their 10% and 90% points. Its count includes its share of the bonds, so a formally empty shell has one too.", "Energies are from the Fermi level, and states are counted down to −12 eV, or −17 for Tl 6s, Tl 6p, Np 6d and Br 4p. A shell may have gaps between its marks, so its centre is a mean and needn't be a level. Weight in a distant band can pull a mark far out, and the centre too.", "The U lowers the filled states of the shell that it acts on and raises the empty ones, so these figures depend on its size.", "In reality the 5f states of Np are much changed by spin–orbit coupling and by correlation, which are left out, so their figures are only a rough guide.", "Densities of states are of both spins, and are converged to about 5%, except beside narrow peaks and in dips. Those at the Fermi level are averaged over about 0.1 eV, so beside a steep edge they take in its tail.", "The rest of the states lies in shells that aren't named, such as most elements' outer s, or in no orbital, as between the atoms. Most metals' empty p shells aren't projected on, so their neighbours' counts and shares take in part of that weight.", "The d shell of Np is wide enough to take in part of the neighbours' states, so its weight in the filled states and at the Fermi level can be too high.", "These states are calculated without spin–orbit coupling, which would split Br 4p and Tl 6p.", "The remaining notes are on the crystal's structure and ground state.", "The ground state's moments on neptunium are the spins alone, without the orbital moments that spin–orbit coupling brings. The real moments on neptunium, and their order, may be quite different, or they may vanish.", "r²SCAN+U can choose the wrong magnetic order, or give one to a crystal that really has none."], "caution": "The crystal's structure or ground state is in some doubt; see the notes after the results.", "structure": {"cell": {"a": 6.866, "b": 8.51, "c": 7.317, "beta": 92.09}, "sites": [["Tl", "2i", 0, 0.2301, 0], ["Ag", "1g", 0.5, 0, 0.5], ["Np", "1h", 0.5, 0.5, 0.5], ["Br", "2m", 0.2865, 0, 0.2027], ["Br", "2n", 0.2814, 0.5, 0.1744], ["Br", "4o", 0.2638, 0.2637, 0.637]], "relaxed_in": "r²SCAN+U (U = 1 eV on Np)", "starting_structure": "a calculated one from the Alexandria database"}, "values": {"filled_shells": {"Tl 6s": {"electrons_per_atom": 1.9, "centre_eV": -3.71, "lower_mark_eV": -5.1, "upper_mark_eV": -0.3}, "Tl 6p": {"electrons_per_atom": 0.9, "centre_eV": null, "lower_mark_eV": null, "upper_mark_eV": -1.1}, "Ag 4d": {"electrons_per_atom": 9.7, "centre_eV": -2.9, "lower_mark_eV": -3.7, "upper_mark_eV": -1.1}, "Np 6d": {"electrons_per_atom": 2.2, "centre_eV": null, "lower_mark_eV": null, "upper_mark_eV": -1.8}, "Np 5f": {"electrons_per_atom": 3.8, "centre_eV": -1.74, "lower_mark_eV": -2.4, "upper_mark_eV": -0.9}, "Br 4p": {"electrons_per_atom": 5.3, "centre_eV": -1.91, "lower_mark_eV": -3.5, "upper_mark_eV": -0.7}}, "states_at_the_fermi_level_per_eV_per_atom": 0.5, "mean_states_per_eV_per_atom_in_ranges_from_the_fermi_level": {"−1.5 to 0 eV": 1.16, "−0.3 to 0 eV": 0.73, "0 to 0.3 eV": 0.25, "0 to 1.5 eV": 0.22}, "shares_at_the_fermi_level_percent": {"Br 4p": 62, "Tl 6s": 15, "Ag 4d": 14, "Np 5f": 3, "Tl 6p": 1, "Np 6d": 1, "the rest": 3}, "states_at_the_fermi_level_per_eV_per_atom_of_its_element": {"Tl 6s": 0.43, "Tl 6p": 0.043, "Ag 4d": 0.84, "Np 6d": 0.081, "Np 5f": 0.19, "Br 4p": 0.46}}, "ground_state": {"method": "r²SCAN+U", "program": "dft", "energy_above_hull_meV_per_atom": 81, "magnetic_order": "ferromagnetic", "kind_of_order_is_decided_in_this_method": false}, "notes_on_the_results": {"notes": ["Part of Tl 6p lies far down, among the s bands, which pull its lower mark down to −14.1 eV, and can pull its centre too, which comes out at −4.55 eV, so neither is given as a value.", "Part of Np 6d lies far down, among the s bands, which pull its lower mark down to −14.3 eV, and can pull its centre too, which comes out at −4.32 eV, so neither is given as a value.", "Within 1.5 eV of the Fermi level the density of states, per eV and atom and averaged over about 0.1 eV, is highest (2.20) at −1.15 eV. It stays above half of that from −2.78 to −0.83 eV, which reaches beyond those 1.5 eV. Unaveraged, it is under 0.002, as in a gap or a very light band, from about +0.48 to +1.18 eV.", "The remaining notes are on the crystal's structure and ground state.", "The magnetic order is undecided, since the lowest states are too close to rank with confidence.", "The electrons with a U may settle in several states, and this is the lowest that a search found in this cell.", "The ground state's Fermi level lies about 0.5 eV below a gap of about 0.7 eV, with 1 hole between them for every 12 atoms.", "The crystal comes out as a metal with its U, which suits insulators: a U favours moments, and an order of charges or orbitals that would open a gap can be missed."]}, "run_times": {"this_property": ["r²SCAN+U single point with density of states (12 atoms, 100 k-points, 720-point k-mesh for the density of states, spin-polarised): 2.6 min on 16 vCPUs (Intel Xeon)."]}}